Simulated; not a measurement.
{"formula": "Ba3Gd2P4S16", "space_group": "Pbcn", "property": "relaxed structure and ground state", "method": {"name": "r²SCAN", "program": "dft", "in_general": "The crystal is relaxed with density functional theory in a plane-wave PAW code, using r²SCAN, a meta-GGA functional, with spin. DFT starts from a learned potential's guess (PET-MAD or PET-OMat) where that lies near the starting structure, and from the starting structure too where the guess goes far. A few collinear magnetic orders are tried wherever a moment survives, and the relaxation keeps the starting symmetry unless such an order lowers it. All this is at 0 K, for perfectly ordered crystals, without zero-point energy, spin–orbit coupling, a Hubbard U or long-range dispersion forces."}, "values": {"volume_Å3_per_atom": 25.58, "density_g_per_cm3": 3.54, "formation_energy_eV_per_atom": -1.379, "cohesive_energy_eV_per_atom": 4.38, "band_gap_eV": 2.59, "least_direct_gap_eV": 2.59, "magnetic_order": "antiferromagnetic", "net_spin_moment_μB_per_formula_unit": 0.0, "largest_atomic_spin_moment_μB": 6.98}, "structure": {"cell": {"a": 19.313, "b": 10.374, "c": 12.767}, "sites": [["Ba", "4c", 0, 0.1173, 0.25], ["Ba", "8d", 0.2275, 0.2109, 0.608], ["Gd", "8d", 0.0737, 0.3718, 0.8876], ["P", "8d", 0.1033, 0.4959, 0.1399], ["P", "8d", 0.131, 0.0616, 0.9518], ["S", "8d", 0.0176, 0.3881, 0.1004], ["S", "8d", 0.0323, 0.118, 0.9146], ["S", "8d", 0.0694, 0.32, 0.6686], ["S", "8d", 0.1464, 0.0687, 0.1117], ["S", "8d", 0.1497, 0.1158, 0.3948], ["S", "8d", 0.1526, 0.434, 0.2684], ["S", "8d", 0.1682, 0.4938, 0.5152], ["S", "8d", 0.1922, 0.2058, 0.8872]], "relaxed_in": "r²SCAN", "starting_structure": "a measured one from the Crystallography Open Database", "before_relaxation": {"space_group": "Pbcn", "cell": {"a": 19.127, "b": 10.28, "c": 12.648}, "sites": [["Ba", "4c", 0, 0.1196, 0.25], ["Ba", "8d", 0.2279, 0.2108, 0.6111], ["Gd", "8d", 0.0737, 0.3714, 0.8871], ["P", "8d", 0.1032, 0.4957, 0.1396], ["P", "8d", 0.131, 0.0597, 0.9517], ["S", "8d", 0.0167, 0.3871, 0.1005], ["S", "8d", 0.032, 0.1165, 0.9139], ["S", "8d", 0.0699, 0.3188, 0.6674], ["S", "8d", 0.1464, 0.0685, 0.1126], ["S", "8d", 0.1505, 0.1185, 0.3946], ["S", "8d", 0.1529, 0.4325, 0.2688], ["S", "8d", 0.1688, 0.4931, 0.5148], ["S", "8d", 0.193, 0.205, 0.8859]]}}, "measured": ["The calculation began from the structure of COD 4000672 (Klawitter et al., Chemistry of Materials, 2005, doi:10.1021/cm051860n)."], "notes_on_the_results": {"notes": ["Relaxed Ba₃Gd₂P₄S₁₆: space group Pbcn, 100 atoms in the primitive cell, 25.58 Å³ per atom, 3.54 g/cm³", "Neighbours: Ba1 has 8 S at 3.28 to 3.43 Å [distorted BaS₈ cube]. Ba2 has 9 S at 3.24 to 3.63 Å. Gd has 8 S at 2.77 to 3.06 Å. P1 and P2 have 4 S at 2.00 to 2.08 Å. S1 and S3 have 1 P at 2.05 to 2.06 Å, 2 Gd at 2.85 to 3.06 Å and 1 Ba at 3.35 to 3.41 Å. S2 and S6 have 1 P at 2.00 to 2.05 Å, 1 Gd at 2.77 to 2.95 Å and 1 Ba at 3.28 to 3.44 Å. S4 has 1 P at 2.06 Å and 3 Ba (1 at 3.30, 1 at 3.34 and 1 at 3.37 Å). S5 has 1 P at 2.01 Å and 2 Ba at 3.26 and 3.43 Å. S7 and S8 have 1 P at 2.03 to 2.08 Å, 1 Gd at 2.82 to 2.86 Å and 2 Ba at 3.24 to 3.63 Å. The shortest Ba–P distance is 3.89 Å.", "Formation energy: −1.379 eV per atom, from bcc Ba (space group Im-3m), ferromagnetic hcp Gd (space group P6_3/mmc), black P (space group Cmce; measured enthalpies usually start from red P or else from white P, which lies higher) and orthorhombic S₈ (space group Fddd).", "Magnetism: undecided, since the lowest states are too close to rank with confidence. One has a net moment of 7.0 μB per formula unit, and the results here are for another, which is antiferromagnetic, with no net moment. Spins are parallel out to 4.52 Å, and opposed in all of the Gd–Gd pairs at 4.84 Å and in all at 6.92 Å. The spins form alternating (010) layers, 2.7 Å apart. The moments within atomic spheres, whose radii are about 0.4 of each atom's shortest bond and so grow with it, are Gd ±6.98 μB. A doubled cell would be over our limit of 160 atoms, so spins that are one cell apart were parallel in every start.", "This is the lowest state found from 25 collinear starts. On the structure relaxed from parallel spins, rougher runs with fewer k-points give the states these energies in meV per Gd, by the share of Gd–Gd pairs that are opposed: this order (none at 4.52 Å, all at 4.84 Å and none at 8.56 Å), −0.2; none at 4.52 Å, all at 4.84 Å and all at 8.56 Å, −0.1; none at 4.52 Å, half at 4.84 Å and half at 8.56 Å, −0.1; 1/4 at 4.52 Å, 3/4 at 4.84 Å and 1/4 at 8.56 Å, −0.1; parallel, 0; all at 4.52 Å, none at 4.84 Å and none at 8.56 Å, +0.1. With the full k-points, and relaxed only where that promised a gain, this state lies 0.2 meV per Gd below parallel spins. Relaxing this order promised next to no gain, so its structure is the one to which the parallel start relaxed. In the rougher runs, an opposed order at −0.2 meV per Gd has a gap in r²SCAN that is 0.05 eV wider than parallel spins'. The list leaves out further states, from −0.1 up.", "Band gap (r²SCAN): 2.59 eV, direct, at Γ. The conduction bands are as low at a point near k = (0.08, 0.25, 0.17), to within 0.01 eV. Here k is in the reciprocal axes of the conventional cell."]}, "run_times": {"this_calculation": ["The learned potential PET-OMat, first guess at the structure, which DFT may not use (100 atoms): 11 s on 4 vCPUs (AMD EPYC).", "r²SCAN single point, 29 runs (100 atoms, spin-polarised): from 43 s (4 k-points, light settings) to 8.4 min (18 k-points) on 16 vCPUs (Intel Xeon), summing to 61 min.", "r²SCAN relaxation (100 atoms, 4 k-points, spin-polarised, 6 steps): 4.5 min on 16 vCPUs (Intel Xeon).", "r²SCAN single point with band energies, 2 runs (100 atoms, 18 k-points, spin-polarised): 11 min (bands at 19 k-points) and 19 min (bands at 21 k-points) on 16 vCPUs (Intel Xeon).", "Together these used 26 vCPU-hours."]}}